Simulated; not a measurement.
{"material": "amorphous SnO₂ on monolayer WS₂", "family": "amorphous insulators on monolayer channels", "design": {"channel": "WS2", "host": "Sn", "guest": null, "share": 0.3, "nitrogen": 0}, "what": "one periodic stack of amorphous SnO₂ and monolayer WS₂, with two interfaces", "formula": "Sn40W12H8O84S24", "method": "A stack is periodic, with one perfect trigonal prismatic sheet of 12 formula units between the two faces of a film of the insulator. The film was melted and quenched alone by the learned potential PET-MAD, with every mass set to 25 u, and four hydrogens on each face, which extra anions balance (two H₂O in an oxide). Restraints kept it within 21 Å, the anions apart, and each hydrogen on an anion near its face. That potential, with D3's dispersion, laid the sheet on the film and set the stack's height. Then r²SCAN+rVV10 relaxed its atoms for up to about eight steps at Γ, and r²SCAN at one other k-point lined up the sheet and the film's middle by the potentials at their atoms. The insulator's edges are medians over 6 cells of the glass alone, which PET-MAD quenched and r²SCAN relaxed. They are from PBE0 with 1/ε∞ of exact exchange, in one snapshot of PET-MAD's zero-point and 300 K vibrations. The sheet is cut from the 2H crystal, as r²SCAN+rVV10 relaxes that. Its edges are the free sheet's in HSE06, each moved as spin–orbit coupling moves r²SCAN's. The code is our DFT code, but for the crystal, the spin–orbit shifts and the glass's ε∞, which are VASP's.", "check_against_measurements": {"summary": "This method failed its check, against 20 barriers for holes by photoemission on MoS₂ and WS₂ of one or more layers. A change of insulator was 1.31 eV off (root mean square), where 0.5 was allowed and predicting no change gives 1.28. The values were 1.0 eV off, and the worst, one each of TiO₂ and ZnO, 2.5 eV. Three changes of channel on silica were 0.95 eV off, against 0.57. Six conduction edges by internal photoemission were from 0.4 eV too low to 1.4 eV too high. These figures are from before hydrogen was tethered to the anions in the melt. The channel's gap, which the barrier for electrons subtracts, is unchecked, as are the density, the permittivity and the bonds.", "properties": {}}, "caveats": ["The barriers rest on the dipoles of the film's faces, which the potential and the assumed amount of hydrogen set, and the standard errors leave that out. The potential feels no long-range field, and nothing keeps a film unpolarised. So a stack's barriers are for the film's middle, between faces whose own can differ by 2 eV. An insulator that is grown on a sheet may meet it quite differently, and its screening of the sheet's gap isn't included.", "A stack has a gap if r²SCAN gives it over 0.3 eV at its one k-point. The others are averaged in, and the mean is unsound if they are the majority.", "By our own rule, a cell is partly crystallised if its cations' strongest Bragg peak is over half a perfect crystal's. Glassy ones have 0.15 to 0.4 of it, and some lie between.", "The hybrid's gaps of these glasses can miss those of real films by about 2 eV either way. Silica's is 9.9 eV against a measured 8.9 (Afanas'ev and Stesmans, 2000).", "The quick quench leaves defects in some films, such as molecules of water, or silicon with under four anions."], "this_stack": {"electron_barrier_ev": -2.405, "hole_barrier_ev": 3.204, "r2scan_gap_at_one_k_point_ev": 0.18}, "mean_of_all_stacks": {"electron_barrier_ev": -2.174, "hole_barrier_ev": 2.972, "percent_with_a_gap": 56.25}, "partly_crystallised": false, "strongest_bragg_peak_of_the_cations": 0.299, "closest_pair_across_without_hydrogen": {"atoms": "S–O", "angstrom": 2.84}, "hydrogens_on_no_anion": 0, "oxygens_with_two_or_more_hydrogens": 0, "quench_ps": 15.0, "structure_from_learned_potential": {"lattice_angstrom": [[10.97, 0.0, 0.0], [-5.485, 9.5, 0.0], [0.0, 0.0, 27.213]], "sites_fractional": [["W", 0.1604, 0.6834, 0.055], ["S", 0.8259, 0.3487, 0.9973], ["S", 0.8277, 0.3527, 0.1117], ["W", 0.326, 0.0165, 0.0563], ["S", 0.9947, 0.6843, 0.9973], ["S", 0.9936, 0.6831, 0.1121], ["W", 0.1595, 0.1829, 0.0556], ["S", 0.8268, 0.8503, 0.9979], ["S", 0.8266, 0.8506, 0.1126], ["W", 0.3266, 0.5164, 0.0553], ["S", 0.9928, 0.1832, 0.9978], ["S", 0.9919, 0.1838, 0.1125], ["W", 0.4942, 0.8505, 0.0552], ["S", 0.1603, 0.5164, 0.998], ["S", 0.16, 0.5171, 0.1124], ["W", 0.493, 0.3492, 0.0557], ["S", 0.1609, 0.0171, 0.9982], ["S", 0.1591, 0.0166, 0.1133], ["W", 0.6613, 0.6836, 0.0552], ["S", 0.3268, 0.3499, 0.9982], ["S", 0.3267, 0.3505, 0.1127], ["W", 0.8263, 0.0166, 0.0551], ["S", 0.4948, 0.6834, 0.9985], ["S", 0.4942, 0.6836, 0.1124], ["W", 0.6599, 0.1842, 0.0556], ["S", 0.328, 0.8513, 0.9982], ["S", 0.3272, 0.8495, 0.1128], ["W", 0.8272, 0.5171, 0.0544], ["S", 0.4915, 0.1819, 0.9993], ["S", 0.4938, 0.1837, 0.1136], ["W", 0.9935, 0.8503, 0.0552], ["S", 0.6587, 0.5155, 0.9976], ["S", 0.6611, 0.5168, 0.1122], ["W", 0.993, 0.3504, 0.055], ["S", 0.6601, 0.0189, 0.9984], ["S", 0.66, 0.0169, 0.1125], ["Sn", 0.3668, 0.4771, 0.4818], ["O", 0.1149, 0.9043, 0.8518], ["O", 0.7669, 0.1333, 0.8627], ["O", 0.1225, 0.0137, 0.3853], ["O", 0.6365, 0.5179, 0.5049], ["O", 0.9086, 0.4521, 0.7507], ["O", 0.4083, 0.9288, 0.5041], ["O", 0.3326, 0.6351, 0.9057], ["O", 0.2057, 0.813, 0.3408], ["O", 0.1715, 0.0072, 0.6385], ["O", 0.9154, 0.1263, 0.7228], ["O", 0.8938, 0.0579, 0.6278], ["O", 0.9608, 0.7451, 0.4111], ["O", 0.6297, 0.9949, 0.4525], ["O", 0.4896, 0.2565, 0.6229], ["Sn", 0.8714, 0.1459, 0.7991], ["O", 0.4458, 0.8845, 0.2928], ["O", 0.9722, 0.335, 0.3995], ["Sn", 0.9523, 0.8604, 0.7922], ["O", 0.7466, 0.2009, 0.6661], ["Sn", 0.4452, 0.2688, 0.7691], ["O", 0.1572, 0.289, 0.6507], ["Sn", 0.509, 0.1004, 0.4547], ["O", 0.2231, 0.3054, 0.3386], ["Sn", 0.6378, 0.3422, 0.35], ["Sn", 0.8032, 0.9278, 0.684], ["Sn", 0.8468, 0.3596, 0.5347], ["O", 0.5448, 0.7246, 0.8121], ["O", 0.3858, 0.1897, 0.4523], ["Sn", 0.5954, 0.6209, 0.3738], ["Sn", 0.1757, 0.8688, 0.4098], ["Sn", 0.7719, 0.5112, 0.7664], ["O", 0.199, 0.6841, 0.8207], ["O", 0.1573, 0.7142, 0.4585], ["O", 0.587, 0.5261, 0.5967], ["Sn", 0.3891, 0.0199, 0.318], ["O", 0.5926, 0.5099, 0.7468], ["O", 0.2873, 0.0532, 0.2651], ["Sn", 0.0887, 0.7604, 0.5216], ["Sn", 0.2296, 0.9258, 0.6945], ["O", 0.4107, 0.4092, 0.6724], ["Sn", 0.7864, 0.2608, 0.2733], ["O", 0.7273, 0.7411, 0.4335], ["O", 0.3061, 0.6247, 0.6161], ["O", 0.2517, 0.5262, 0.743], ["O", 0.0178, 0.5658, 0.5575], ["Sn", 0.1284, 0.6287, 0.6209], ["O", 0.6725, 0.1035, 0.7763], ["O", 0.7584, 0.8977, 0.5309], ["Sn", 0.6026, 0.1541, 0.8417], ["O", 0.4294, 0.4602, 0.4149], ["O", 0.5695, 0.2376, 0.718], ["O", 0.1922, 0.2587, 0.4546], ["O", 0.5885, 0.2302, 0.9066], ["O", 0.0628, 0.4568, 0.6669], ["O", 0.5969, 0.1739, 0.3028], ["Sn", 0.7, 0.6956, 0.5546], ["O", 0.766, 0.7632, 0.3345], ["Sn", 0.4929, 0.7874, 0.8709], ["O", 0.9259, 0.2772, 0.5837], ["Sn", 0.8106, 0.153, 0.4248], ["Sn", 0.2725, 0.8945, 0.8105], ["Sn", 0.2845, 0.2343, 0.3933], ["O", 0.4179, 0.9907, 0.6542], ["Sn", 0.6174, 0.5864, 0.6702], ["O", 0.8367, 0.8085, 0.7287], ["O", 0.2072, 0.507, 0.4912], ["O", 0.8945, 0.4796, 0.471], ["O", 0.0343, 0.3336, 0.8129], ["O", 0.4874, 0.6461, 0.7013], ["Sn", 0.7983, 0.6054, 0.4557], ["O", 0.6214, 0.9095, 0.6929], ["O", 0.6329, 0.2474, 0.51], ["Sn", 0.2289, 0.141, 0.5046], ["O", 0.292, 0.14, 0.7209], ["O", 0.7582, 0.2012, 0.2048], ["O", 0.4759, 0.7068, 0.3704], ["Sn", 0.9521, 0.2478, 0.6597], ["Sn", 0.0957, 0.3763, 0.3366], ["O", 0.5105, 0.6716, 0.5165], ["Sn", 0.2894, 0.2081, 0.6523], ["O", 0.6857, 0.4927, 0.3992], ["O", 0.074, 0.0915, 0.5498], ["Sn", 0.9014, 0.0949, 0.5542], ["O", 0.1226, 0.8757, 0.7594], ["O", 0.6719, 0.2193, 0.4051], ["O", 0.3554, 0.37, 0.7979], ["O", 0.8872, 0.7206, 0.5212], ["O", 0.5716, 0.4808, 0.3154], ["Sn", 0.0897, 0.5127, 0.7815], ["O", 0.8633, 0.6643, 0.8132], ["O", 0.663, 0.8819, 0.9104], ["Sn", 0.5676, 0.0445, 0.7116], ["Sn", 0.4442, 0.562, 0.7707], ["O", 0.2231, 0.5451, 0.2867], ["O", 0.3702, 0.1265, 0.5497], ["O", 0.1148, 0.7241, 0.6785], ["Sn", 0.679, 0.3332, 0.6559], ["O", 0.3995, 0.1121, 0.817], ["O", 0.1519, 0.937, 0.4816], ["O", 0.2154, 0.8172, 0.5792], ["O", 0.3612, 0.3485, 0.5347], ["O", 0.9251, 0.0071, 0.8201], ["O", 0.5904, 0.9817, 0.5749], ["O", 0.4247, 0.2092, 0.353], ["O", 0.8869, 0.0562, 0.3884], ["O", 0.8773, 0.2092, 0.4954], ["O", 0.8181, 0.4271, 0.3107], ["O", 0.9546, 0.2526, 0.2891], ["O", 0.6363, 0.3459, 0.8087], ["Sn", 0.0823, 0.5108, 0.4415], ["O", 0.4439, 0.9329, 0.8546], ["Sn", 0.3313, 0.7204, 0.3339], ["O", 0.1747, 0.5612, 0.3754], ["Sn", 0.2844, 0.4989, 0.6705], ["O", 0.3887, 0.9742, 0.3991], ["Sn", 0.8957, 0.8827, 0.3858], ["Sn", 0.5424, 0.3447, 0.5527], ["O", 0.3741, 0.9203, 0.744], ["O", 0.7415, 0.4005, 0.5862], ["O", 0.7639, 0.5253, 0.6838], ["O", 0.7403, 0.7675, 0.6309], ["Sn", 0.4123, 0.9876, 0.5805], ["Sn", 0.5618, 0.8742, 0.5125], ["H", 0.8387, 0.1937, 0.1948], ["H", 0.2771, 0.5247, 0.2636], ["H", 0.2196, 0.9633, 0.2515], ["H", 0.6503, 0.5464, 0.2954], ["H", 0.541, 0.2828, 0.9013], ["H", 0.2503, 0.6172, 0.8868], ["H", 0.7187, 0.9774, 0.8956], ["H", 0.1505, 0.9989, 0.8639]]}, "structure_after_r2scan": {"lattice_angstrom": [[10.97, 0.0, 0.0], [-5.485, 9.5, 0.0], [0.0, 0.0, 27.213]], "sites_fractional": [["W", 0.1508, 0.7674, 0.0544], ["S", 0.8168, 0.4336, 0.9962], ["S", 0.8167, 0.4345, 0.1114], ["W", 0.3175, 0.1008, 0.0547], ["S", 0.9844, 0.7682, 0.9968], ["S", 0.9839, 0.7664, 0.1121], ["W", 0.1512, 0.2673, 0.055], ["S", 0.8189, 0.9345, 0.9977], ["S", 0.8175, 0.934, 0.1128], ["W", 0.3166, 0.6, 0.0548], ["S", 0.9842, 0.2668, 0.9972], ["S", 0.9838, 0.2679, 0.112], ["W", 0.4839, 0.9339, 0.0542], ["S", 0.151, 0.6006, 0.9968], ["S", 0.1498, 0.6005, 0.1122], ["W", 0.4839, 0.4342, 0.0551], ["S", 0.1507, 0.1008, 0.9972], ["S", 0.1515, 0.1007, 0.1126], ["W", 0.6514, 0.7679, 0.0548], ["S", 0.3171, 0.4335, 0.9974], ["S", 0.3173, 0.4341, 0.1128], ["W", 0.8168, 0.0999, 0.0548], ["S", 0.4832, 0.7659, 0.9976], ["S", 0.4839, 0.7676, 0.1122], ["W", 0.6507, 0.2667, 0.0541], ["S", 0.3173, 0.9345, 0.9966], ["S", 0.3175, 0.9337, 0.112], ["W", 0.8173, 0.6007, 0.054], ["S", 0.4836, 0.2683, 0.9975], ["S", 0.4848, 0.2671, 0.1124], ["W", 0.9845, 0.9342, 0.0551], ["S", 0.6498, 0.6009, 0.9969], ["S", 0.6517, 0.6012, 0.1122], ["W", 0.9835, 0.4344, 0.0542], ["S", 0.6517, 0.1, 0.9966], ["S", 0.6489, 0.0994, 0.1117], ["Sn", 0.3675, 0.4538, 0.4826], ["O", 0.1104, 0.8718, 0.8506], ["O", 0.7682, 0.1157, 0.8621], ["O", 0.1293, 0.9915, 0.3865], ["O", 0.6432, 0.4976, 0.5063], ["O", 0.9044, 0.4229, 0.7503], ["O", 0.4137, 0.9068, 0.5037], ["O", 0.3312, 0.5921, 0.8985], ["O", 0.211, 0.7871, 0.3426], ["O", 0.1729, 0.9819, 0.6369], ["O", 0.9123, 0.0988, 0.7225], ["O", 0.8967, 0.0333, 0.6276], ["O", 0.9665, 0.7216, 0.4118], ["O", 0.6353, 0.9733, 0.4521], ["O", 0.4935, 0.2309, 0.6226], ["Sn", 0.8673, 0.1184, 0.7988], ["O", 0.4575, 0.8671, 0.2962], ["O", 0.9765, 0.3145, 0.3997], ["Sn", 0.9494, 0.8325, 0.792], ["O", 0.7484, 0.1758, 0.666], ["Sn", 0.4433, 0.2399, 0.7687], ["O", 0.1588, 0.2631, 0.6509], ["Sn", 0.5151, 0.0804, 0.4554], ["O", 0.222, 0.2761, 0.339], ["Sn", 0.6452, 0.3255, 0.3518], ["Sn", 0.8021, 0.9024, 0.6837], ["Sn", 0.8505, 0.3373, 0.5355], ["O", 0.5481, 0.7003, 0.8114], ["O", 0.39, 0.1673, 0.4529], ["Sn", 0.6022, 0.6018, 0.3758], ["Sn", 0.1816, 0.8461, 0.4105], ["Sn", 0.7688, 0.4809, 0.7682], ["O", 0.1909, 0.6547, 0.8184], ["O", 0.1622, 0.6911, 0.4593], ["O", 0.5872, 0.5029, 0.5972], ["Sn", 0.4029, 0.0039, 0.32], ["O", 0.5929, 0.482, 0.7474], ["O", 0.2897, 0.0289, 0.2698], ["Sn", 0.0952, 0.7387, 0.5226], ["Sn", 0.2288, 0.8998, 0.6935], ["O", 0.414, 0.3825, 0.6725], ["Sn", 0.8006, 0.264, 0.2726], ["O", 0.7353, 0.7223, 0.4353], ["O", 0.3084, 0.5954, 0.616], ["O", 0.2543, 0.5002, 0.743], ["O", 0.0214, 0.5423, 0.5578], ["Sn", 0.1327, 0.6024, 0.6209], ["O", 0.6669, 0.0703, 0.7763], ["O", 0.762, 0.8737, 0.5309], ["Sn", 0.595, 0.1214, 0.8424], ["O", 0.4313, 0.4406, 0.4154], ["O", 0.5686, 0.2099, 0.7178], ["O", 0.1966, 0.237, 0.455], ["O", 0.5592, 0.18, 0.907], ["O", 0.0649, 0.4318, 0.6681], ["O", 0.609, 0.1623, 0.3019], ["Sn", 0.7051, 0.6732, 0.5559], ["O", 0.7729, 0.7428, 0.3363], ["Sn", 0.4932, 0.7588, 0.8713], ["O", 0.9302, 0.255, 0.5842], ["Sn", 0.8153, 0.1319, 0.4246], ["Sn", 0.2685, 0.8646, 0.8092], ["Sn", 0.2902, 0.2133, 0.394], ["O", 0.4183, 0.9642, 0.6534], ["Sn", 0.6214, 0.5623, 0.671], ["O", 0.8323, 0.7806, 0.7283], ["O", 0.2062, 0.4802, 0.4936], ["O", 0.8984, 0.4573, 0.4716], ["O", 0.0345, 0.3044, 0.8095], ["O", 0.4902, 0.6201, 0.7015], ["Sn", 0.805, 0.5849, 0.4573], ["O", 0.619, 0.8836, 0.6885], ["O", 0.6366, 0.2261, 0.5107], ["Sn", 0.2325, 0.1183, 0.5049], ["O", 0.2914, 0.1132, 0.7196], ["O", 0.7889, 0.2609, 0.2019], ["O", 0.489, 0.6948, 0.373], ["Sn", 0.9536, 0.2225, 0.6602], ["Sn", 0.1031, 0.3567, 0.3373], ["O", 0.5126, 0.6486, 0.5167], ["Sn", 0.2911, 0.1824, 0.6513], ["O", 0.6858, 0.4703, 0.4023], ["O", 0.0755, 0.0695, 0.5488], ["Sn", 0.9025, 0.0716, 0.5547], ["O", 0.1186, 0.8492, 0.7578], ["O", 0.6772, 0.1992, 0.4056], ["O", 0.3538, 0.3416, 0.7968], ["O", 0.8942, 0.6999, 0.523], ["O", 0.5764, 0.4621, 0.3173], ["Sn", 0.0881, 0.4841, 0.7792], ["O", 0.8578, 0.6368, 0.8137], ["O", 0.6662, 0.8602, 0.9081], ["Sn", 0.5652, 0.0157, 0.7114], ["Sn", 0.4464, 0.5356, 0.7716], ["O", 0.2323, 0.5288, 0.2891], ["O", 0.3727, 0.1033, 0.5498], ["O", 0.1127, 0.6988, 0.6769], ["Sn", 0.6815, 0.3083, 0.6566], ["O", 0.3944, 0.0805, 0.815], ["O", 0.1572, 0.9144, 0.4821], ["O", 0.2247, 0.792, 0.579], ["O", 0.3657, 0.3257, 0.5348], ["O", 0.9182, 0.9771, 0.8191], ["O", 0.5989, 0.9634, 0.5736], ["O", 0.4337, 0.1906, 0.3546], ["O", 0.8982, 0.0363, 0.3914], ["O", 0.8796, 0.1865, 0.4956], ["O", 0.8294, 0.419, 0.3158], ["O", 0.9591, 0.2398, 0.2898], ["O", 0.6332, 0.315, 0.8095], ["Sn", 0.0862, 0.4877, 0.4426], ["O", 0.4397, 0.8996, 0.8523], ["Sn", 0.34, 0.7015, 0.3366], ["O", 0.1909, 0.5375, 0.3787], ["Sn", 0.2879, 0.4723, 0.6711], ["O", 0.3953, 0.9533, 0.3996], ["Sn", 0.9031, 0.8614, 0.3873], ["Sn", 0.5468, 0.3236, 0.5535], ["O", 0.3701, 0.8895, 0.7426], ["O", 0.7458, 0.3788, 0.5869], ["O", 0.7653, 0.4998, 0.6842], ["O", 0.7447, 0.743, 0.6307], ["Sn", 0.419, 0.9668, 0.5803], ["Sn", 0.5669, 0.8516, 0.5118], ["H", 0.8698, 0.2603, 0.1877], ["H", 0.2755, 0.5144, 0.2605], ["H", 0.2159, 0.938, 0.259], ["H", 0.6499, 0.5257, 0.295], ["H", 0.5158, 0.2364, 0.901], ["H", 0.2489, 0.5861, 0.8827], ["H", 0.7189, 0.9568, 0.8943], ["H", 0.1431, 0.9596, 0.8679]]}, "definitions": "The barrier for holes is the channel's valence edge less the insulator's, and that for electrons is the insulator's conduction edge less the channel's. By our own rule, the glass's valence edge passes over one filled level for every 20 anions, which in oxides usually puts it 0.2 to 0.7 eV under the highest, and with nitrogen can put it further. Its conduction edge passes over up to as many empty levels that are spread over fewer than ten atoms.", "run_times": ["r²SCAN and HSE06 on the channel in our DFT code, 2 runs (3 to 12 atoms): 22 to 28 s each on 16 vCPUs (AMD EPYC, Intel Xeon).", "melt, quench and vibrations of the glass with PET-MAD, 6 runs (111 atoms): 838 to 2,584 s each on 4 vCPUs (AMD EPYC, Intel Xeon).", "r²SCAN relaxation of the glass in our DFT code, 6 runs (111 atoms): 96 to 337 s each on 16 vCPUs (AMD EPYC).", "levels of the glass in our DFT code, once with HSE06 and twice with dielectric-dependent PBE0, 6 runs (111 atoms): 281 to 1,157 s each on 16 vCPUs (AMD EPYC, Intel Xeon).", "melt and quench of the film with PET-MAD, 16 runs (132 atoms): 1,699 to 2,839 s each on 4 vCPUs (AMD EPYC).", "relaxation of the sheet on the film with PET-MAD and D3, 16 runs (168 atoms): 513 to 795 s each on 4 vCPUs (AMD EPYC).", "r²SCAN+rVV10 relaxation of the stack in our DFT code, 16 runs (168 atoms): 69 to 155 s each on 16 vCPUs (AMD EPYC, Intel Xeon)."]}